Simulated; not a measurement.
{"formula": "C7H14N2O4", "space_group": "P-1", "property": "point defect", "of": {"defect": "Cl on O's site", "site": ["O", "2i", 0.3681, 0.5323, 0.3082]}, "method": {"name": "r²SCAN+rVV10 supercell at one k-point, searched from several starting structures in PBEsol, relaxed in VASP, given its energies by single points in our DFT code, corrected for its size, and set against HSE06's band edges", "program": "VASP 6.6.1 for the supercells' structures, with our DFT code for their energies, our DFT code for the band edges and the permittivity, and pydefect 0.10.1 for the correction", "known_error": "Twenty donors' levels were 0.15 eV from measured ones on average, but the seven deeper than 0.1 eV were 0.4 off and the worst 1.4; formation energies were 0.5 eV off for Schottky and Frenkel pairs, nearly all in halides, and a like calculation of neutral oxygen vacancies was 0.8 eV off. All those tests but the oxygen vacancies' had VASP's energies for the supercells, and not our DFT code's. The cells weren't relaxed again in our DFT code, which would usually change the energies only slightly. A capture's relaxation and emission peak are more sensitive to that."}, "notes": ["Charges from +1 to −1 were calculated, in a supercell of 108 atoms whose images lie 9.1 Å apart. There, at one mean-value k-point, away from Γ, VASP relaxed 14 defect structures with PBEsol, and then, with r²SCAN+rVV10, the best at each charge that the defect held. A relaxation stops, often at its first step in the second functional, once it is predicted to gain under 4 meV more in the first or 8 meV in the second, and that gain is counted. One that runs out of steps may have up to 50 meV left. The size correction (after Kumagai and Oba) uses a static permittivity of 3.4 to 4.1 by axis. Of three sites it is on the one that is lowest at a charge of +1, by 0.28 and 1.73 eV in PBEsol. Its other charges were started only there, and on another site its levels may differ. Of the four sites that O has, only three were calculated.", "The remaining notes are on the crystal's structure and ground state.", "In a crystal of molecules, the gap in r²SCAN+rVV10 was typically 35 to 45% narrower than by G₀W₀ in our tests."], "caution": "Some of these results are doubtful; see the notes after them.", "structure": {"cell": {"a": 7.296, "b": 8.163, "c": 8.73, "alpha": 114.78, "beta": 105.09, "gamma": 94.34}, "sites": [["C", "2i", 0.0194, 0.2191, 0.3693], ["C", "2i", 0.0244, 0.7358, 0.3763], ["C", "2i", 0.168, 0.3558, 0.5041], ["C", "2i", 0.2569, 0.5164, 0.8401], ["C", "2i", 0.2785, 0.9764, 0.6462], ["C", "2i", 0.3651, 0.9516, 0.1885], ["C", "2i", 0.445, 0.9065, 0.7283], ["H", "2i", 0.0123, 0.8444, 0.7731], ["H", "2i", -0.0129, 0.1834, 0.9736], ["H", "2i", 0.0869, 0.7498, 0.2817], ["H", "2i", 0.1889, 0.1438, 0.0283], ["H", "2i", 0.2081, 0.6462, 0.8744], ["H", "2i", 0.2419, 0.4636, 0.9327], ["H", "2i", 0.2506, 0.0957, 0.7493], ["H", "2i", 0.2914, 0.4354, 0.5019], ["H", "2i", 0.2686, 0.4353, 0.2022], ["H", "2i", 0.3122, 0.014, 0.5493], ["H", "2i", 0.3724, 0.6403, 0.2871], ["H", "2i", 0.4067, 0.5362, 0.8415], ["H", "2i", 0.4152, 0.8735, 0.8296], ["H", "2i", 0.4642, 0.78, 0.6253], ["O", "2i", 0.1249, 0.2353, 0.0017], ["O", "2i", 0.2347, 0.958, 0.0638], ["O", "2i", 0.3452, 0.8377, 0.2471], ["O", "2i", 0.3681, 0.5323, 0.3082], ["N", "2i", 0.0981, 0.8359, 0.5528], ["N", "2i", 0.1375, 0.3806, 0.6609]], "relaxed_in": "r²SCAN+rVV10", "starting_structure": "a measured one from the Crystallography Open Database"}, "values": {"host_band_gap_eV": 5.99, "stable_charges": [1, 0, -1], "transition_levels": [{"charges": "+1/0", "above_valence_band_eV": 3.51, "below_conduction_band_eV": 2.48, "kind": "electron localised at the defect"}, {"charges": "0/-1", "above_valence_band_eV": null, "below_conduction_band_eV": null}], "formation_energy_with_fermi_level_at_valence_band_top_eV": {"+1": -1.6, "0": 1.92, "-1": 5.75}, "formation_energy_with_fermi_level_in_mid_gap_eV": 1.4, "growth_for_these_energies": {"chemical_potentials_from_elements_at_0_K_eV": {"Cl": -2.39, "O": -2.56}, "in_equilibrium_with": ["the phases into which the crystal would decompose, in its place", "elemental C", "solid H₂O from the Materials Project", "solid NH₃·H₂O", "solid CH₄ from the Materials Project", "solid NH₄Cl from the Materials Project"]}, "unpaired_electrons": {"+1": 0, "0": 1, "-1": 0}, "capture_of_a_carrier": {"charge_before": 0, "captures": "hole", "zero_phonon_line_eV": 3.51, "relaxation_energy_eV": 1.81, "mean_phonon_energy_meV": 129, "huang_rhys_factor": null, "classical_barrier_to_nonradiative_capture_eV": 0.4, "emission_peak_if_radiative_eV": 1.71, "emission_width_at_300_K_eV": 1.14}}, "ground_state": {"method": "r²SCAN+rVV10", "program": "our DFT code", "energy_above_hull_meV_per_atom": 138, "magnetic_order": "none"}, "notes_on_the_results": {"notes": ["Aligned by the mean electrostatic potential, HSE06's valence-band top lies 0.71 eV below r²SCAN+rVV10's, and its conduction-band bottom 0.47 eV above r²SCAN+rVV10's, whose gap is 4.81 eV with the supercell's settings. Unless it is said below, a deep level stays put while those edges move, so its depth changes by that edge's shift.", "The formation energies and levels are from single points in our DFT code with r²SCAN+rVV10, at the same k-point, on the structures that VASP relaxed: the perfect cell's and the defect's at charges of +1, 0 and −1, and also as the trapped electron distorts it. The elements' energies are our DFT code's too, as the chemical potentials are. The structures, the spins, the orbitals that decide which states count and the relaxation that follows a capture are VASP's. So are r²SCAN's own gap and band edges above, and the energy by which the perfect crystal traps a carrier, which therefore compares only roughly with the energies here.", "At the level (+1/0) the electron is localised on and around one C (one with 1 C and 2 O neighbours). Its energy is taken from the orbital that it fills, in the distorted cell with that orbital empty, since r²SCAN would spread it out, and moves with the conduction-band bottom from r²SCAN to HSE06. The level (0/−1) isn't settled, since if the localised electron comes out too deep, it comes out too near the conduction band. The crossing (+1/−1) doesn't depend on that, and lies 3.67 eV above the valence-band top.", "At a charge of +1, it has 2 H at 1.90 Å, where O had 2 H at 0.98 Å, and lies 0.6 Å off the site, and 2 H atoms have moved 1.1 to 1.4 Å away from the defect's site. At a charge of −1, it has 5 H at 2.34 to 2.73 Å, where O had 6 H at 0.97 to 2.53 Å (of which 1 H is now 3.36 Å away), and one H atom has moved 3.0 Å away from the defect's site. At a charge of 0 the defect has the localised electron. 45% of its orbital is on one C, with 39% in all on two O nearby. The C's 2 bonds to O, of 1.24 to 1.31 Å, lengthen by between 0.07 and 0.11 Å, and its bond to C, of 1.50 Å, lengthens by 0.01 Å. The C moves 0.33 Å out of the plane of those three.", "By these energies the crystal can't form from H₂, N₂ and O₂ at 1000 K and 1 bar (−0.71 eV for H, −1.03 eV for N and −1.10 eV for O), so, of the growths that its competing phases allow, the one that needs the least of those gases is taken, whether or not it is the best. These energies put the crystal 138 meV per atom above its competing phases of other formulas, so it is taken as level with them, which narrows the chemical potentials' range or fixes them.", "At a charge of 0 the defect can capture a hole from the valence-band top, which frees 3.51 eV. The atoms then move, by 6.3 amu^½ Å in mass-weighted distance, and give 1.81 eV to phonons, so the emission peaks at 1.71 eV. Of that relaxation, 0.24 eV is the correction for the cell's size, mostly for the ions' polarisation beyond it. The motion and its forces are only those within the cell. By the forces that set off that motion, the phonons' mean energy is 129 meV, and so the Huang–Rhys factor is 14. That makes the band 1.14 eV wide at half its height in the cold, and 1.14 eV at 300 K. The two states' parabolas cross 0.40 eV up, which is the classical barrier to capture without light. Any error in HSE06's gap passes into these energies. Stiff modes rule the phonons' mean energy, and far softer ones the atoms' motion, so that Huang–Rhys factor can't be trusted. In our tests in GaN, this method's emission peaks were 0.15 to 0.9 eV too low.", "By this method an electron also traps itself in the perfect crystal, by 0.85 eV, so no more than the rest of its depth binds it to the defect.", "These numbers aren't settled, and are only for information. Counted from the valence-band top, the runs put the level (0/−1) at 3.83 eV.", "With the Fermi level less than 1.60 eV above the valence-band top, or less than 0.24 eV below the conduction-band bottom, its energy is below zero, so it would form until it had pushed the Fermi level back. No growth is in equilibrium with so unstable a crystal. Its own atoms' chemical potentials are on average 0.14 eV higher than those that are used, and one element's may be many times that, which would shift the formation energies, but not the levels.", "The charge 0 is stable by only 0.16 eV, which is within this method's error, so it may not be stable at all. Only the nearest neighbours are listed, so longer bonds may be left out. HSE06 often makes so wide a gap too narrow, by a few tenths of an eV or, in the widest, by over 2 eV, so levels may lie further from one edge or both than is given, and one just inside the true gap may be missed. The edges' error also passes into the formation energies of charged states, and of those with a shallow or localised carrier.", "The remaining notes are on the crystal's structure and ground state.", "Its volume ends 6% smaller than in the measured structure from which it began. The calculation leaves out thermal and zero-point expansion."]}, "run_times": {"this_property": ["Our DFT code, r²SCAN single point, 2 runs (54 atoms): 8 s (36 k-points) and 15 s (96 k-points) on 16 vCPUs (AMD EPYC).", "Our DFT code, r²SCAN single point with band energies, 3 runs (54 atoms): from 6 s (48 k-points, bands at 4 k-points) to 36 s (36 k-points, bands at 45 k-points) on 16 vCPUs, summing to 63 s.", "Our DFT code, HSE06 single point with band energies (54 atoms, 12 k-points, bands at 2 k-points): 1.9 min on 16 vCPUs (AMD EPYC).", "Our DFT code, r²SCAN DFPT Γ-point phonons, permittivity and Born charges with their ground state (54 atoms, 36 k-points, further k-points of its own for the field's response): 83 s on 16 vCPUs (AMD EPYC).", "pydefect, finite-size charge corrections, 21 runs: 2 to 6 s each on 4 vCPUs, summing to 63 s.", "Our DFT code, r²SCAN+rVV10 single point, 5 runs (108 atoms, 1 k-point): from 28 s to 58 s (spin-polarised) on 4 vCPUs (Intel Xeon), summing to 3.0 min.", "Our DFT code, r²SCAN+rVV10 single point with band energies, 2 runs (54 atoms, 48 k-points): 46 s (bands at 12 k-points) and 77 s (bands at 4 k-points) on 4 vCPUs (Intel Xeon).", "Its runs, timed or not, include those on the perfect crystal, and any on an element, but not those behind its hull of competing phases."]}}